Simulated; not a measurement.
{"formula": "PdF2", "space_group": "Pa-3", "property": "band gap", "method": {"name": "HSE06, without phonons or spin–orbit coupling", "program": "dft", "known_error": "In our one test on a magnet of a 4d or 5d metal HSE06's gap was about 2 eV wider than the measured one, and in 44 magnetic insulators of 3d metals it missed by 0.7 eV on average."}, "notes": ["Excitations within a partly filled d shell can absorb light far below this gap.", "The remaining notes are on the crystal's structure and ground state.", "The measured crystal that matches it was made under high pressure, and may be only metastable at normal pressure.", "r²SCAN can choose the wrong magnetic order, or give one to a crystal that really has none."], "caution": "The crystal's structure or ground state is in some doubt; see the notes after the results.", "values": {"band_gap_eV": 3.02, "gap_type": "indirect", "valence_top_at": "Γ", "conduction_bottom_at": "X", "least_direct_gap_eV": 3.16, "least_direct_gap_at": "Γ"}, "structure": {"cell": {"a": 5.331}, "sites": [["Pd", "4a", 0, 0, 0], ["F", "8c", 0.3432, 0.3432, 0.3432]], "relaxed_in": "r²SCAN", "starting_structure": "a measured one from the Crystallography Open Database"}, "ground_state": {"method": "r²SCAN", "program": "dft", "energy_above_hull_meV_per_atom": 0, "band_gap_eV": 1.22, "magnetic_order": "antiferromagnetic"}, "notes_on_the_results": {"notes": ["The remaining notes are on the crystal's structure and ground state.", "In its magnetic order, a distortion strains the crystal by up to 1.8% and shifts atoms by up to 0.03 Å, which is averaged out in the structure that is given."]}, "run_times": {"this_property": ["HSE06 single point with band energies (12 atoms, 54 k-points, bands at 3 k-points, spin-polarised): 31 s on 16 vCPUs (AMD EPYC)."]}}